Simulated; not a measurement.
{"formula": "EuSO4", "space_group": "Pnma", "property": "magnetic ground state among collinear orders", "method": {"name": "r²SCAN", "program": "dft", "known_error": "On compounds whose moments are Eu's in our tests, it told rightly whether a magnet has a net moment or is an antiferromagnet in 40 of 65, gave a net moment to 25 of the 51 antiferromagnets, and gave moments to all 6 that have no magnetic order. Its competing phases and elements may have used one too. Put on one zero, their energies agreed within 0.13 meV per atom in nine of ten, but about one magnetic run in fifty ended in another state."}, "notes": ["The moments are spins alone, and a site's is that within a sphere whose radius is about 0.4 of its atom's shortest bond.", "r²SCAN can make the volume of a compound of divalent Eu 5% too small.", "Going by its formulas, the lowest mixture of competing phases holds more trivalent Eu than the crystal does. r²SCAN binds that ion too weakly, and so puts the crystal too low against that mixture, by up to about 100 meV per atom.", "r²SCAN puts europium's filled 4f states too high, so the real gap may be much wider than r²SCAN's."], "caution": "Some of these results are doubtful; see the notes after them.", "values": {"magnetic_order": "ferromagnetic", "kind_of_order_is_decided_in_this_method": false, "net_moment_μB_per_formula_unit": 7.0, "magnetisation_T": 1.06, "site_moments_μB": {"Eu": 6.8}, "list_of_orders": [{"order": "parallel spins", "energy_meV_per_magnetic_atom": 0}, {"order": "spins opposed in half of the Eu–Eu pairs at 4.37 Å, half at 4.50 Å and none at 4.61 Å", "energy_meV_per_magnetic_atom": 0.3}, {"order": "spins opposed in half of the Eu–Eu pairs at 4.37 Å, half at 4.50 Å and half at 4.61 Å", "energy_meV_per_magnetic_atom": 0.4}, {"order": "spins opposed in none of the Eu–Eu pairs at 4.37 Å, half at 4.50 Å and half at 4.61 Å", "energy_meV_per_magnetic_atom": 0.4}, {"order": "spins opposed in all of the Eu–Eu pairs at 4.37 Å, none at 4.50 Å and all at 4.61 Å", "energy_meV_per_magnetic_atom": 0.4}]}, "structure": {"cell": {"a": 8.35, "b": 5.353, "c": 6.881}, "sites": [["Eu", "4c", 0.184, 0.25, 0.1569], ["S", "4c", 0.0632, 0.25, 0.6842], ["O", "4c", 0.1961, 0.25, 0.5424], ["O", "4c", 0.406, 0.25, 0.9099], ["O", "8d", 0.0783, 0.0248, 0.8107]], "relaxed_in": "r²SCAN", "starting_structure": "a calculated one from the Materials Project"}, "ground_state": {"method": "r²SCAN", "program": "dft", "energy_above_hull_meV_per_atom": 0}, "notes_on_the_results": {"notes": ["By their coarse meshes of k-points, the list's energies can be several meV off.", "The lowest orders that were compared lie within 1 meV per magnetic atom of each other, so in this method the crystal would order only below about 10 K, if at all, unless other pairs of spins couple more strongly.", "The magnetic order is undecided, since the lowest states are too close to rank with confidence. One of them has a net moment of 3.5 μB per formula unit, and the values are for another.", "This is the lowest state found from 13 collinear starts. The list's distances and energies, per Eu, are from rougher runs with fewer k-points, on the structure relaxed from parallel spins. The gap depends on the order: in r²SCAN and on the same k-points, another state, with a net moment of 3.5 μB per formula unit, has a gap that is 0.09 eV wider. In the rougher runs, an opposed order at +0.5 meV per Eu has a gap in r²SCAN that is 0.20 eV wider than parallel spins'. The list leaves out further states, from +0.4 up."]}}